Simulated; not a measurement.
{"material": "amorphous Ge₃₂Te₆₈", "nominal_atomic_percent": {"Ge": 32.0, "Te": 68.0}, "how_its_cells_were_made": "A learned potential (a NEP) cooled 6 melts of about 100 atoms (starting temperature 1200 K) at 0.7 K/ps, under 0.3 GPa, and another, PET-MAD, annealed them. VASP, in r²SCAN+rVV10 without spin, then relaxed each glass's atoms and volume at 0 K. The melts were cooled under a load, which was chosen to bring six trial glasses near their measured densities. So fast a quench leaves more disorder than a real glass has, and the composition may really crystallise or unmix.", "cell": "Number 6 of 6. One cell's values scatter about the glass's.", "atoms_in_the_cell": {"Ge": 32, "Te": 68}, "structure": {"method": "A learned potential's quench, last relaxed in r²SCAN+rVV10 by our DFT code.", "cubic_cell_side_angstrom": 15.082, "positions_angstrom": {"Ge": [[5.74, 7.18, 10.62], [7.72, 0.68, 11.78], [11.99, 11.32, 13.64], [11.13, 3.8, 9.34], [10.56, 0.19, 9.13], [3.06, 5.53, 14.03], [6.91, 5.43, 14.39], [6.88, 6.95, 7.16], [7.37, 8.78, 3.98], [0.6, 11.74, 14.45], [1.72, 14.23, 7.96], [4.97, 10.34, 8.74], [1.78, 1.53, 5.42], [14.11, 14.82, 0.02], [2.81, 5.1, 7.81], [11.47, 1.81, 1.22], [12.3, 3.8, 5.86], [11.79, 10.71, 2.2], [13.26, 9.18, 14.37], [5.48, 0.11, 2.8], [8.13, 12.73, 3.74], [5.06, 13.22, 10.95], [10.45, 6.22, 2.68], [2.5, 3.07, 11.13], [14.12, 4.65, 7.49], [12.39, 12.78, 6.86], [3.34, 11.9, 2.02], [7.21, 12.17, 1.51], [2.99, 7.9, 2.69], [14.91, 10.48, 11.02], [8.9, 3.98, 14.76], [9.21, 2.45, 12.85]], "Te": [[10.66, 14.36, 0.78], [13.5, 8.01, 1.64], [5.25, 3.07, 5.09], [0.36, 2.72, 12.87], [11.45, 10.39, 6.51], [1.53, 15.0, 10.47], [9.96, 3.53, 7.01], [12.5, 5.9, 4.36], [0.52, 8.54, 9.33], [5.75, 12.82, 8.46], [11.38, 1.19, 13.52], [7.45, 0.05, 4.52], [8.95, 7.14, 5.61], [15.0, 6.3, 10.84], [0.78, 4.64, 14.99], [6.15, 14.28, 0.45], [7.58, 11.0, 5.54], [5.0, 3.24, 8.36], [8.4, 4.71, 3.49], [4.95, 2.6, 2.33], [6.1, 6.31, 1.65], [8.58, 13.47, 12.64], [11.14, 5.28, 0.21], [3.73, 0.43, 6.83], [4.13, 9.74, 11.16], [12.59, 1.72, 9.82], [1.56, 10.15, 2.74], [5.11, 0.6, 11.8], [4.98, 3.75, 13.73], [0.72, 6.54, 2.32], [3.46, 9.91, 6.61], [8.73, 2.39, 1.71], [0.67, 9.25, 13.39], [11.65, 7.67, 12.97], [2.54, 12.5, 11.21], [12.56, 1.71, 4.3], [3.03, 12.73, 14.59], [1.62, 0.43, 14.17], [12.21, 9.88, 11.27], [8.13, 1.09, 9.25], [13.97, 13.11, 12.94], [4.07, 7.73, 0.08], [7.24, 8.9, 8.95], [10.64, 14.71, 6.58], [14.24, 13.08, 5.03], [2.55, 4.18, 5.25], [2.69, 5.86, 11.43], [4.64, 7.12, 5.93], [5.42, 10.35, 1.93], [14.53, 12.58, 1.56], [1.46, 11.58, 7.66], [13.44, 13.06, 9.19], [1.36, 0.87, 2.94], [10.74, 13.01, 3.38], [7.39, 7.4, 12.78], [14.78, 0.4, 6.74], [13.26, 10.13, 4.49], [10.87, 13.04, 10.45], [9.54, 8.84, 2.1], [6.45, 11.45, 12.26], [0.48, 6.37, 6.27], [14.62, 2.99, 2.89], [7.04, 5.05, 8.98], [9.69, 4.52, 11.36], [8.96, 11.01, 0.08], [12.45, 6.04, 8.98], [0.95, 3.16, 8.79], [3.64, 13.63, 3.94]]}}, "density": {"method": "The volume that VASP's r²SCAN+rVV10 gave after the learned potential's quench.", "known_error": "It was about 4% under the measured density in 32 chalcogenide glasses and films.", "g_per_cm3": 5.32}, "thermal_conductivity": {"method": "Calculated by the harmonic theory of Allen and Feldman, in r²SCAN+rVV10 without spin, by our plane-wave PAW DFT code. That relaxed the cell's atoms again at its volume, to 0.003 eV/Å, and found its force constants by perturbation theory, at 300 eV and Γ. They were interpolated to 4×4×4 wavevectors. The long-ranged forces of the Born charges are left out in this cell, where the filled and empty levels at that k-point, which may be a defect's, lie within 0.5 eV, and the levels there are smeared by 0.05 eV. A mode's diffusivity sums its couplings to the others by the heat flux, and we gave that sum's delta function a Gaussian's standard deviation of 0.29 meV, which is four spacings of the lower half of the modes. The modes have Bose–Einstein statistics, and the structure is frozen at every temperature. Anharmonicity, the long free paths of sound waves, any electrons' heat and a film's interfaces are left out.", "known_error": "It usually reads low, and it failed its check on changes. For about 35 chalcogenide glasses and films at room temperature, it gave a median of about 0.75 of the measured value, and 0.6 to 1.15 for eight in ten. Most bulk selenides read about 0.7, as did Ge₂Sb₂Te₅, the best-measured film, while one laboratory's films and two Te-rich glasses mostly read high. It followed the changes among bulk Ge–Ga–Se glasses, but among like tellurides it did worse than assuming none. Other temperatures are unchecked, and many such glasses soften or crystallise below 600 K.", "at_300_k_w_per_m_k": 0.126, "along_x_y_and_z_at_300_k_w_per_m_k": [0.125, 0.135, 0.119], "by_temperature_w_per_m_k": {"100 K": 0.119, "150 K": 0.124, "200 K": 0.125, "250 K": 0.126, "300 K": 0.126, "400 K": 0.127, "500 K": 0.127, "600 K": 0.127}}, "run_times": ["r²SCAN+rVV10 relaxation, perturbation theory and Allen–Feldman sums in our DFT code (100 atoms): 3,185 s on 16 vCPUs (AMD EPYC)."]}